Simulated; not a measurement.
{"formula": "Na2ZnAlF7", "space_group": "Imma", "property": "electric field gradients and quadrupole couplings", "method": {"name": "r²SCAN", "program": "dft", "known_error": "In our tests on 74 crystals, 83 quadrupole couplings of various elements lay typically 10% from the measured ones, and within 25% four times in five, though small ones can be far off."}, "notes": ["The gradients are for atoms at rest. Vzz is the tensor's principal value of largest size. A coupling is the size of eQVzz/h, for the isotope's tabulated quadrupole moment Q (Stone, IAEA, INDC(NDS)-0833, 2021). A site's number counts its element's sites in the structure's order.", "The remaining notes are on the crystal's structure and ground state.", "The gap of a halide in r²SCAN is typically 25 to 35% too narrow, by our tests."], "caution": "Some of these results are doubtful; see the notes after them.", "values": {"sites": {"Na1": {"Vzz_1e21_V_per_m2": -1.56, "asymmetry": 0.32, "isotope": "23Na", "quadrupole_coupling_size_MHz": 3.93, "highest_NQR_line_MHz": 2.0}, "Na2": {"Vzz_1e21_V_per_m2": 0.95, "asymmetry": 0.1, "isotope": "23Na", "quadrupole_coupling_size_MHz": 2.4, "highest_NQR_line_MHz": 1.2}, "Zn": {"Vzz_1e21_V_per_m2": -2.54, "asymmetry": 0.14, "isotope": "67Zn", "quadrupole_coupling_size_MHz": 7.48, "highest_NQR_line_MHz": 2.24}, "Al": {"Vzz_1e21_V_per_m2": 0.58, "asymmetry": 0.29, "Vzz_axis": "at 63° to its shortest bond (to F)", "isotope": "27Al", "quadrupole_coupling_size_MHz": 2.04, "highest_NQR_line_MHz": 0.604}, "F1": {"Vzz_1e21_V_per_m2": 5.23, "asymmetry": 0.8}, "F2": {"Vzz_1e21_V_per_m2": 6.35, "asymmetry": 0.06}, "F3": {"Vzz_1e21_V_per_m2": 7.48, "asymmetry": 0.44}}}, "structure": {"cell": {"a": 7.052, "b": 10.104, "c": 7.352}, "sites": [["Na", "4a", 0, 0, 0], ["Na", "4c", 0.25, 0.25, 0.25], ["Zn", "4d", 0.25, 0.25, 0.75], ["Al", "4b", 0, 0, 0.5], ["F", "4e", 0, 0.25, 0.8745], ["F", "8h", 0, 0.0829, 0.278], ["F", "16j", 0.1862, 0.112, 0.5638]], "relaxed_in": "r²SCAN", "starting_structure": "a measured one from the Crystallography Open Database"}, "ground_state": {"method": "r²SCAN", "program": "dft", "energy_above_hull_meV_per_atom": 7, "magnetic_order": "none"}, "notes_on_the_results": {"notes": ["By Löwdin's projections, Al's p orbital along the axis of Vzz holds 0.37 electrons, and the two across it 0.38 each on average. These counts move charge from anions to cations, so they compare only between sites with like neighbours, and to about 0.03 electron. In our tests an imbalance of under 0.2 electron followed the gradient poorly.", "Where the asymmetry is near 1, Vzz's sign and axis say little."]}, "run_times": {"this_property": ["r²SCAN single point with electric field gradients (22 atoms, 144 k-points): 15 s on 4 vCPUs (AMD EPYC).", "r²SCAN single point (22 atoms, 144 k-points): 22 s on 4 vCPUs (AMD EPYC).", "Together these used 2.5 vCPU-minutes."]}}